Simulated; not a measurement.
{"material": "amorphous Hf₀.₈P₀.₂O₂.₁ on GaN", "family": "amorphous insulators on GaN and silicon carbide", "design": {"channel": "GaN", "host": "Hf", "guest": "P", "share": 0.2, "nitrogen": 0}, "what": "one periodic stack of amorphous Hf₀.₈P₀.₂O₂.₁ and GaN(0001), with two interfaces", "formula": "Ga120Hf24H18N120O72P6", "method": "Quenched from the melt with the learned potential PET-MAD, and partly relaxed in r²SCAN with the channel's inner planes held. The barriers use this stack's line-up, HSE06 edges for the channel, and dielectric-dependent PBE0 edges for the vibrating glass. The channel is two mirrored halves, whose backs are capped with hydrogen and face each other across a gap.", "check_against_measurements": {"summary": "Barriers for holes were compared with 18 photoemission values from three groups, mostly of simple oxides on GaN. A change of insulator within one group's values was 0.63 eV off, against 1.03 eV for predicting no change, but among the metal oxides alone it was hardly better than predicting no change. Barriers for electrons failed the same check (1.6 eV off, no better than no change), and oxynitrides, the interface's own dipole and the other properties are unchecked.", "properties": {"barrier for holes": {"bar": "missed, with an error in a change of 0.63 eV, where 0.5 was allowed and predicting no change gives 1.03", "least_change_taken_as_resolved": "0.65 eV"}}, "failed": {"barrier for electrons": "an error in a change of 1.63 eV, against a bar of 0.50 and 1.60 for predicting no change"}}, "known_limit": "Against 12 measured cases on GaN and SiC, ten of this method's conduction edges were within about 0.8 eV, as often high as low. MgO's was about 3 eV too low, and that of an oxide of Al and Ti 1.5 eV too high. So a change in the barrier for electrons between insulators was no better than predicting none.", "caveats": ["By our own rule, a cell is partly crystallised if its cations' strongest Bragg peak is over half a perfect crystal's. Glassy ones have 0.15 to 0.4 of it, and some lie between.", "The hybrid's gaps of these glasses can miss those of real films by about 2 eV either way. Silica's is 9.9 eV against a measured 8.9 (Afanas'ev and Stesmans, 2000), and MgO's barriers on GaN are 2.3 eV for holes and 0.1 for electrons, against a measured 1.2 and 2.8 (Supardan and colleagues, 2019)."], "against_photoemission": "This very pair wasn't compared. In the check's HfO₂ on GaN, the barrier for holes is 0.31 eV above the median of 2 series of measurements (whose values span 1.3 eV). This design may miss by another amount.", "quench_ps": 13.8, "partly_crystallised": false, "strongest_bragg_peak_of_the_cations": 0.306, "barriers_ev": {"electrons": 2.422, "holes": 1.381}, "r2scan_gap_at_one_k_point_ev": 2.383, "largest_force_left_ev_angstrom": 0.069, "structure_from_learned_potential": {"lattice_angstrom": [[9.567, 5.524, 0.0], [-9.567, 5.524, 0.0], [0.0, 0.0, 44.593]], "sites_fractional": [["Ga", 0.9967, 0.494, 0.6247], ["Ga", 0.1647, 0.8345, 0.6273], ["Ga", 0.9981, 0.0018, 0.6281], ["Ga", 0.1658, 0.3321, 0.6321], ["Ga", 0.3265, 0.6626, 0.6272], ["Ga", 0.3316, 0.1673, 0.6295], ["Ga", 0.5014, 0.5003, 0.6293], ["Ga", 0.6675, 0.8328, 0.6295], ["Ga", 0.4957, 0.9941, 0.6299], ["Ga", 0.6712, 0.3298, 0.6309], ["Ga", 0.8394, 0.6653, 0.6295], ["Ga", 0.8322, 0.1656, 0.6293], ["N", 0.1637, 0.6677, 0.6138], ["N", 0.3321, 0.001, 0.615], ["N", 0.1677, 0.1698, 0.6146], ["N", 0.3322, 0.4972, 0.6148], ["N", 0.497, 0.829, 0.6146], ["N", 0.5038, 0.3326, 0.6167], ["N", 0.6709, 0.6652, 0.6158], ["N", 0.8299, 0.9991, 0.6148], ["N", 0.6628, 0.1617, 0.6153], ["N", 0.8291, 0.4961, 0.614], ["N", 0.998, 0.8338, 0.614], ["N", 0.0006, 0.3254, 0.6136], ["Ga", 0.1668, 0.6673, 0.5701], ["Ga", 0.3336, 0.0007, 0.5711], ["Ga", 0.167, 0.168, 0.5713], ["Ga", 0.3325, 0.4986, 0.5712], ["Ga", 0.5, 0.8332, 0.5711], ["Ga", 0.501, 0.3332, 0.5719], ["Ga", 0.6675, 0.6666, 0.5715], ["Ga", 0.8328, 0.0001, 0.5711], ["Ga", 0.6663, 0.1662, 0.5715], ["Ga", 0.8316, 0.4993, 0.5706], ["Ga", 0.9992, 0.8333, 0.5706], ["Ga", 0.0006, 0.3308, 0.5706], ["N", 0.0, 0.5, 0.5566], ["N", 0.1667, 0.8333, 0.5566], ["N", 0.0, 0.0, 0.5566], ["N", 0.1667, 0.3333, 0.5566], ["N", 0.3333, 0.6667, 0.5566], ["N", 0.3333, 0.1667, 0.5566], ["N", 0.5, 0.5, 0.5566], ["N", 0.6667, 0.8333, 0.5566], ["N", 0.5, 0.0, 0.5566], ["N", 0.6667, 0.3333, 0.5566], ["N", 0.8333, 0.6667, 0.5566], ["N", 0.8333, 0.1667, 0.5566], ["Ga", 0.0, 0.5, 0.5127], ["Ga", 0.1667, 0.8333, 0.5127], ["Ga", 0.0, 0.0, 0.5127], ["Ga", 0.1667, 0.3333, 0.5127], ["Ga", 0.3333, 0.6667, 0.5127], ["Ga", 0.3333, 0.1667, 0.5127], ["Ga", 0.5, 0.5, 0.5127], ["Ga", 0.6667, 0.8333, 0.5127], ["Ga", 0.5, 0.0, 0.5127], ["Ga", 0.6667, 0.3333, 0.5127], ["Ga", 0.8333, 0.6667, 0.5127], ["Ga", 0.8333, 0.1667, 0.5127], ["N", 0.1667, 0.6667, 0.4984], ["N", 0.3333, 1.0, 0.4984], ["N", 0.1667, 0.1667, 0.4984], ["N", 0.3333, 0.5, 0.4984], ["N", 0.5, 0.8333, 0.4984], ["N", 0.5, 0.3333, 0.4984], ["N", 0.6667, 0.6667, 0.4984], ["N", 0.8333, 1.0, 0.4984], ["N", 0.6667, 0.1667, 0.4984], ["N", 0.8333, 0.5, 0.4984], ["N", 0.0, 0.8333, 0.4984], ["N", 1.0, 0.3333, 0.4984], ["Ga", 0.1667, 0.6667, 0.4545], ["Ga", 0.3333, 1.0, 0.4545], ["Ga", 0.1667, 0.1667, 0.4545], ["Ga", 0.3333, 0.5, 0.4545], ["Ga", 0.5, 0.8333, 0.4545], ["Ga", 0.5, 0.3333, 0.4545], ["Ga", 0.6667, 0.6667, 0.4545], ["Ga", 0.8333, 1.0, 0.4545], ["Ga", 0.6667, 0.1667, 0.4545], ["Ga", 0.8333, 0.5, 0.4545], ["Ga", 0.0, 0.8333, 0.4545], ["Ga", 1.0, 0.3333, 0.4545], ["N", 0.0, 0.5, 0.4401], ["N", 0.1667, 0.8333, 0.4401], ["N", 0.0, 0.0, 0.4401], ["N", 0.1667, 0.3333, 0.4401], ["N", 0.3333, 0.6667, 0.4401], ["N", 0.3333, 0.1667, 0.4401], ["N", 0.5, 0.5, 0.4401], ["N", 0.6667, 0.8333, 0.4401], ["N", 0.5, 0.0, 0.4401], ["N", 0.6667, 0.3333, 0.4401], ["N", 0.8333, 0.6667, 0.4401], ["N", 0.8333, 0.1667, 0.4401], ["Ga", 0.0, 0.5, 0.3962], ["Ga", 0.1667, 0.8333, 0.3962], ["Ga", 0.0, 0.0, 0.3962], ["Ga", 0.1667, 0.3333, 0.3962], ["Ga", 0.3333, 0.6667, 0.3962], ["Ga", 0.3333, 0.1667, 0.3962], ["Ga", 0.5, 0.5, 0.3962], ["Ga", 0.6667, 0.8333, 0.3962], ["Ga", 0.5, 0.0, 0.3962], ["Ga", 0.6667, 0.3333, 0.3962], ["Ga", 0.8333, 0.6667, 0.3962], ["Ga", 0.8333, 0.1667, 0.3962], ["N", 0.1667, 0.6667, 0.3819], ["N", 0.3333, 1.0, 0.3819], ["N", 0.1667, 0.1667, 0.3819], ["N", 0.3333, 0.5, 0.3819], ["N", 0.5, 0.8333, 0.3819], ["N", 0.5, 0.3333, 0.3819], ["N", 0.6667, 0.6667, 0.3819], ["N", 0.8333, 1.0, 0.3819], ["N", 0.6667, 0.1667, 0.3819], ["N", 0.8333, 0.5, 0.3819], ["N", 0.0, 0.8333, 0.3819], ["N", 1.0, 0.3333, 0.3819], ["H", 0.3333, 1.0, 0.359], ["H", 0.1667, 0.1667, 0.359], ["H", 0.3333, 0.5, 0.359], ["H", 0.5, 0.8333, 0.359], ["H", 0.6667, 0.6667, 0.359], ["H", 0.6667, 0.1667, 0.359], ["H", 0.8333, 0.5, 0.359], ["H", 0.0, 0.8333, 0.359], ["H", 1.0, 0.3333, 0.359], ["Ga", 0.9984, 0.4989, 0.9992], ["Ga", 0.1639, 0.8346, 0.0017], ["Ga", 0.0017, 0.9986, 0.9985], ["Ga", 0.163, 0.3356, 0.9993], ["Ga", 0.3349, 0.6684, 0.0021], ["Ga", 0.3321, 0.1678, 0.001], ["Ga", 0.4974, 0.4953, 0.9993], ["Ga", 0.6654, 0.8347, 0.0023], ["Ga", 0.4965, 0.9994, 0.005], ["Ga", 0.6656, 0.3319, 0.9991], ["Ga", 0.8325, 0.6673, 0.9998], ["Ga", 0.8334, 0.1664, 0.9991], ["N", 0.1661, 0.6654, 0.0137], ["N", 0.3293, 0.0012, 0.0159], ["N", 0.1656, 0.1705, 0.0137], ["N", 0.3334, 0.5005, 0.014], ["N", 0.4983, 0.8315, 0.0172], ["N", 0.4997, 0.3327, 0.0148], ["N", 0.6631, 0.6643, 0.0132], ["N", 0.8356, 0.0008, 0.0136], ["N", 0.6672, 0.1665, 0.0144], ["N", 0.8325, 0.4989, 0.0137], ["N", 0.9964, 0.8324, 0.0156], ["N", 0.9981, 0.3348, 0.0146], ["Ga", 0.1662, 0.6661, 0.0582], ["Ga", 0.3321, 0.0004, 0.0591], ["Ga", 0.1662, 0.1671, 0.0577], ["Ga", 0.3335, 0.4995, 0.0581], ["Ga", 0.4998, 0.8325, 0.0599], ["Ga", 0.5002, 0.3333, 0.0582], ["Ga", 0.6662, 0.6658, 0.0578], ["Ga", 0.8348, 0.001, 0.0578], ["Ga", 0.6681, 0.168, 0.0583], ["Ga", 0.8334, 0.4998, 0.0577], ["Ga", 0.9991, 0.8335, 0.0584], ["Ga", 0.0, 0.3338, 0.058], ["N", 0.0, 0.5, 0.0726], ["N", 0.1667, 0.8333, 0.0726], ["N", 0.0, 0.0, 0.0726], ["N", 0.1667, 0.3333, 0.0726], ["N", 0.3333, 0.6667, 0.0726], ["N", 0.3333, 0.1667, 0.0726], ["N", 0.5, 0.5, 0.0726], ["N", 0.6667, 0.8333, 0.0726], ["N", 0.5, 0.0, 0.0726], ["N", 0.6667, 0.3333, 0.0726], ["N", 0.8333, 0.6667, 0.0726], ["N", 0.8333, 0.1667, 0.0726], ["Ga", 0.0, 0.5, 0.1165], ["Ga", 0.1667, 0.8333, 0.1165], ["Ga", 0.0, 0.0, 0.1165], ["Ga", 0.1667, 0.3333, 0.1165], ["Ga", 0.3333, 0.6667, 0.1165], ["Ga", 0.3333, 0.1667, 0.1165], ["Ga", 0.5, 0.5, 0.1165], ["Ga", 0.6667, 0.8333, 0.1165], ["Ga", 0.5, 0.0, 0.1165], ["Ga", 0.6667, 0.3333, 0.1165], ["Ga", 0.8333, 0.6667, 0.1165], ["Ga", 0.8333, 0.1667, 0.1165], ["N", 0.1667, 0.6667, 0.1308], ["N", 0.3333, 1.0, 0.1308], ["N", 0.1667, 0.1667, 0.1308], ["N", 0.3333, 0.5, 0.1308], ["N", 0.5, 0.8333, 0.1308], ["N", 0.5, 0.3333, 0.1308], ["N", 0.6667, 0.6667, 0.1308], ["N", 0.8333, 1.0, 0.1308], ["N", 0.6667, 0.1667, 0.1308], ["N", 0.8333, 0.5, 0.1308], ["N", 0.0, 0.8333, 0.1308], ["N", 1.0, 0.3333, 0.1308], ["Ga", 0.1667, 0.6667, 0.1747], ["Ga", 0.3333, 1.0, 0.1747], ["Ga", 0.1667, 0.1667, 0.1747], ["Ga", 0.3333, 0.5, 0.1747], ["Ga", 0.5, 0.8333, 0.1747], ["Ga", 0.5, 0.3333, 0.1747], ["Ga", 0.6667, 0.6667, 0.1747], ["Ga", 0.8333, 1.0, 0.1747], ["Ga", 0.6667, 0.1667, 0.1747], ["Ga", 0.8333, 0.5, 0.1747], ["Ga", 0.0, 0.8333, 0.1747], ["Ga", 1.0, 0.3333, 0.1747], ["N", 0.0, 0.5, 0.1891], ["N", 0.1667, 0.8333, 0.1891], ["N", 0.0, 0.0, 0.1891], ["N", 0.1667, 0.3333, 0.1891], ["N", 0.3333, 0.6667, 0.1891], ["N", 0.3333, 0.1667, 0.1891], ["N", 0.5, 0.5, 0.1891], ["N", 0.6667, 0.8333, 0.1891], ["N", 0.5, 0.0, 0.1891], ["N", 0.6667, 0.3333, 0.1891], ["N", 0.8333, 0.6667, 0.1891], ["N", 0.8333, 0.1667, 0.1891], ["Ga", 0.0, 0.5, 0.233], ["Ga", 0.1667, 0.8333, 0.233], ["Ga", 0.0, 0.0, 0.233], ["Ga", 0.1667, 0.3333, 0.233], ["Ga", 0.3333, 0.6667, 0.233], ["Ga", 0.3333, 0.1667, 0.233], ["Ga", 0.5, 0.5, 0.233], ["Ga", 0.6667, 0.8333, 0.233], ["Ga", 0.5, 0.0, 0.233], ["Ga", 0.6667, 0.3333, 0.233], ["Ga", 0.8333, 0.6667, 0.233], ["Ga", 0.8333, 0.1667, 0.233], ["N", 0.1667, 0.6667, 0.2473], ["N", 0.3333, 1.0, 0.2473], ["N", 0.1667, 0.1667, 0.2473], ["N", 0.3333, 0.5, 0.2473], ["N", 0.5, 0.8333, 0.2473], ["N", 0.5, 0.3333, 0.2473], ["N", 0.6667, 0.6667, 0.2473], ["N", 0.8333, 1.0, 0.2473], ["N", 0.6667, 0.1667, 0.2473], ["N", 0.8333, 0.5, 0.2473], ["N", 0.0, 0.8333, 0.2473], ["N", 1.0, 0.3333, 0.2473], ["H", 0.3333, 1.0, 0.2702], ["H", 0.1667, 0.1667, 0.2702], ["H", 0.3333, 0.5, 0.2702], ["H", 0.5, 0.8333, 0.2702], ["H", 0.6667, 0.6667, 0.2702], ["H", 0.6667, 0.1667, 0.2702], ["H", 0.8333, 0.5, 0.2702], ["H", 0.0, 0.8333, 0.2702], ["H", 1.0, 0.3333, 0.2702], ["O", 0.3024, 0.6388, 0.6695], ["Hf", 0.6354, 0.0815, 0.8023], ["Hf", 0.1826, 0.0123, 0.933], ["O", 0.463, 0.4579, 0.9577], ["O", 0.3703, 0.3714, 0.9034], ["O", 0.6472, 0.8133, 0.6698], ["Hf", 0.6974, 0.7569, 0.8044], ["O", 0.1813, 0.3531, 0.6747], ["O", 0.5021, 0.3689, 0.8432], ["P", 0.8448, 0.0453, 0.8778], ["O", 0.7789, 0.4396, 0.8518], ["O", 0.6982, 0.3171, 0.673], ["O", 0.0014, 0.8241, 0.7126], ["O", 0.9004, 0.612, 0.8944], ["Hf", 0.2141, 0.7874, 0.87], ["O", 0.1609, 0.3783, 0.9589], ["O", 0.139, 0.8319, 0.9071], ["O", 0.3777, 0.6931, 0.9571], ["P", 0.7628, 0.245, 0.6913], ["O", 0.8979, 0.8857, 0.7958], ["Hf", 0.354, 0.3423, 0.6994], ["O", 0.6979, 0.5753, 0.8031], ["Hf", 0.9709, 0.3351, 0.9303], ["O", 0.4396, 0.9105, 0.8126], ["O", 0.6433, 0.3258, 0.9587], ["O", 0.2616, 0.9549, 0.8485], ["O", 0.1753, 0.1741, 0.7877], ["O", 0.5165, 0.8893, 0.9179], ["Hf", 0.1546, 0.2611, 0.8772], ["P", 0.3637, 0.9049, 0.7834], ["O", 0.6141, 0.7084, 0.8487], ["O", 0.2918, 0.4913, 0.794], ["O", 0.0074, 0.0166, 0.6681], ["O", 0.1595, 0.4224, 0.904], ["O", 0.9891, 0.4562, 0.6634], ["O", 0.8577, 0.1977, 0.9589], ["O", 0.9253, 0.1851, 0.7739], ["O", 0.7111, 0.039, 0.865], ["O", 0.4867, 0.5048, 0.671], ["O", 0.735, 0.2851, 0.7849], ["Hf", 0.3569, 0.6225, 0.7578], ["Hf", 0.509, 0.5183, 0.8714], ["O", 0.4635, 0.9509, 0.9652], ["Hf", 0.319, 0.3319, 0.8137], ["O", 0.0725, 0.645, 0.7056], ["Hf", 0.3324, 0.4982, 0.932], ["Hf", 0.4793, 0.6798, 0.6896], ["O", 0.5688, 0.1742, 0.8325], ["O", 0.8433, 0.669, 0.959], ["O", 0.8286, 0.3656, 0.9031], ["P", 0.5034, 0.8515, 0.9503], ["O", 0.0022, 0.5114, 0.9552], ["Hf", 0.967, 0.0817, 0.8053], ["Hf", 0.1471, 0.49, 0.8241], ["O", 0.1857, 0.1721, 0.7246], ["Hf", 0.4987, 0.309, 0.9324], ["O", 0.1103, 0.6042, 0.8516], ["Hf", 0.1418, 0.0186, 0.6952], ["Hf", 0.9929, 0.6751, 0.9368], ["O", 0.5007, 0.0036, 0.7637], ["Hf", 0.9375, 0.3539, 0.7602], ["O", 0.889, 0.6515, 0.6698], ["Hf", 0.3135, 0.1527, 0.7565], ["O", 0.6437, 0.4426, 0.8967], ["O", 0.9448, 0.0481, 0.8532], ["O", 0.8103, 0.1644, 0.671], ["O", 0.144, 0.843, 0.6695], ["O", 0.6359, 0.8561, 0.9619], ["O", 0.4419, 0.7862, 0.7225], ["O", 0.1511, 0.8285, 0.961], ["Hf", 0.4608, 0.976, 0.7126], ["O", 0.3251, 0.4621, 0.8516], ["O", 0.6535, 0.1441, 0.7142], ["O", 0.2495, 0.1903, 0.8475], ["O", 0.42, 0.145, 0.9024], ["O", 0.4941, 0.6426, 0.9037], ["O", 0.2785, 0.9777, 0.7838], ["O", 0.3142, 0.176, 0.6709], ["O", 0.4633, 0.9666, 0.6699], ["P", 0.0176, 0.7291, 0.69], ["O", 0.3068, 0.0116, 0.7233], ["O", 0.0374, 0.9995, 0.9589], ["O", 0.7371, 0.9807, 0.8084], ["O", 0.3393, 0.1616, 0.9589], ["O", 0.4529, 0.302, 0.7301], ["O", 0.0799, 0.2907, 0.8328], ["O", 0.5469, 0.7117, 0.7754], ["O", 0.7858, 0.9153, 0.8973], ["O", 0.4521, 0.2918, 0.7899], ["Hf", 0.6532, 0.3839, 0.8121], ["O", 0.3911, 0.7939, 0.8677], ["O", 0.1325, 0.4716, 0.7403], ["P", 0.7906, 0.4622, 0.8857], ["Hf", 0.4013, 0.1438, 0.8583], ["O", 0.0159, 0.4775, 0.7945], ["O", 0.1409, 0.1127, 0.9029], ["O", 0.9394, 0.1863, 0.8947], ["Hf", 0.5735, 0.8296, 0.8801], ["Hf", 0.1179, 0.485, 0.694], ["O", 0.3891, 0.5252, 0.7225], ["O", 0.8865, 0.3421, 0.713], ["O", 0.2842, 0.7547, 0.772]]}, "structure_after_r2scan": {"lattice_angstrom": [[9.567, 5.524, 0.0], [-9.567, 5.524, 0.0], [0.0, 0.0, 44.593]], "sites_fractional": [["Ga", 0.9981, 0.4947, 0.6247], ["Ga", 0.1656, 0.835, 0.6273], ["Ga", 0.9994, 0.0026, 0.6281], ["Ga", 0.1667, 0.3327, 0.6319], ["Ga", 0.3283, 0.6635, 0.6274], ["Ga", 0.3324, 0.1677, 0.6295], ["Ga", 0.5022, 0.5006, 0.6291], ["Ga", 0.6684, 0.8333, 0.6293], ["Ga", 0.4966, 0.995, 0.6299], ["Ga", 0.6722, 0.33, 0.6308], ["Ga", 0.8406, 0.6657, 0.6295], ["Ga", 0.833, 0.1661, 0.6291], ["N", 0.1653, 0.6684, 0.6138], ["N", 0.3328, 0.0014, 0.615], ["N", 0.1688, 0.1704, 0.6146], ["N", 0.3332, 0.4979, 0.6148], ["N", 0.498, 0.8298, 0.6147], ["N", 0.5048, 0.3329, 0.6167], ["N", 0.6722, 0.6657, 0.6158], ["N", 0.8311, 0.9999, 0.6147], ["N", 0.6638, 0.1623, 0.6152], ["N", 0.8302, 0.4965, 0.614], ["N", 0.9991, 0.8342, 0.614], ["N", 0.0013, 0.326, 0.6135], ["Ga", 0.1671, 0.6675, 0.5702], ["Ga", 0.3338, 0.0008, 0.5712], ["Ga", 0.1671, 0.1682, 0.5713], ["Ga", 0.3325, 0.4987, 0.5712], ["Ga", 0.5, 0.8333, 0.5711], ["Ga", 0.5011, 0.3332, 0.5719], ["Ga", 0.6677, 0.6667, 0.5716], ["Ga", 0.833, 0.0003, 0.5711], ["Ga", 0.6663, 0.1662, 0.5714], ["Ga", 0.8317, 0.4994, 0.5706], ["Ga", 0.9994, 0.8334, 0.5707], ["Ga", 0.0008, 0.3309, 0.5706], ["N", 0.0, 0.5, 0.5566], ["N", 0.1667, 0.8333, 0.5566], ["N", 0.0, 0.0, 0.5566], ["N", 0.1667, 0.3333, 0.5566], ["N", 0.3333, 0.6667, 0.5566], ["N", 0.3333, 0.1667, 0.5566], ["N", 0.5, 0.5, 0.5566], ["N", 0.6667, 0.8333, 0.5566], ["N", 0.5, 0.0, 0.5566], ["N", 0.6667, 0.3333, 0.5566], ["N", 0.8333, 0.6667, 0.5566], ["N", 0.8333, 0.1667, 0.5566], ["Ga", 0.0, 0.5, 0.5127], ["Ga", 0.1667, 0.8333, 0.5127], ["Ga", 0.0, 0.0, 0.5127], ["Ga", 0.1667, 0.3333, 0.5127], ["Ga", 0.3333, 0.6667, 0.5127], ["Ga", 0.3333, 0.1667, 0.5127], ["Ga", 0.5, 0.5, 0.5127], ["Ga", 0.6667, 0.8333, 0.5127], ["Ga", 0.5, 0.0, 0.5127], ["Ga", 0.6667, 0.3333, 0.5127], ["Ga", 0.8333, 0.6667, 0.5127], ["Ga", 0.8333, 0.1667, 0.5127], ["N", 0.1667, 0.6667, 0.4984], ["N", 0.3333, 1.0, 0.4984], ["N", 0.1667, 0.1667, 0.4984], ["N", 0.3333, 0.5, 0.4984], ["N", 0.5, 0.8333, 0.4984], ["N", 0.5, 0.3333, 0.4984], ["N", 0.6667, 0.6667, 0.4984], ["N", 0.8333, 1.0, 0.4984], ["N", 0.6667, 0.1667, 0.4984], ["N", 0.8333, 0.5, 0.4984], ["N", 0.0, 0.8333, 0.4984], ["N", 1.0, 0.3333, 0.4984], ["Ga", 0.1667, 0.6667, 0.4545], ["Ga", 0.3333, 1.0, 0.4545], ["Ga", 0.1667, 0.1667, 0.4545], ["Ga", 0.3333, 0.5, 0.4545], ["Ga", 0.5, 0.8333, 0.4545], ["Ga", 0.5, 0.3333, 0.4545], ["Ga", 0.6667, 0.6667, 0.4545], ["Ga", 0.8333, 1.0, 0.4545], ["Ga", 0.6667, 0.1667, 0.4545], ["Ga", 0.8333, 0.5, 0.4545], ["Ga", 0.0, 0.8333, 0.4545], ["Ga", 1.0, 0.3333, 0.4545], ["N", 0.0, 0.5, 0.4401], ["N", 0.1667, 0.8333, 0.4401], ["N", 0.0, 0.0, 0.4401], ["N", 0.1667, 0.3333, 0.4401], ["N", 0.3333, 0.6667, 0.4401], ["N", 0.3333, 0.1667, 0.4401], ["N", 0.5, 0.5, 0.4401], ["N", 0.6667, 0.8333, 0.4401], ["N", 0.5, 0.0, 0.4401], ["N", 0.6667, 0.3333, 0.4401], ["N", 0.8333, 0.6667, 0.4401], ["N", 0.8333, 0.1667, 0.4401], ["Ga", 0.0, 0.5, 0.3962], ["Ga", 0.1667, 0.8333, 0.3962], ["Ga", 0.0, 0.0, 0.3962], ["Ga", 0.1667, 0.3333, 0.3962], ["Ga", 0.3333, 0.6667, 0.3962], ["Ga", 0.3333, 0.1667, 0.3962], ["Ga", 0.5, 0.5, 0.3962], ["Ga", 0.6667, 0.8333, 0.3962], ["Ga", 0.5, 0.0, 0.3962], ["Ga", 0.6667, 0.3333, 0.3962], ["Ga", 0.8333, 0.6667, 0.3962], ["Ga", 0.8333, 0.1667, 0.3962], ["N", 0.1667, 0.6667, 0.3819], ["N", 0.3333, 1.0, 0.3819], ["N", 0.1667, 0.1667, 0.3819], ["N", 0.3333, 0.5, 0.3819], ["N", 0.5, 0.8333, 0.3819], ["N", 0.5, 0.3333, 0.3819], ["N", 0.6667, 0.6667, 0.3819], ["N", 0.8333, 1.0, 0.3819], ["N", 0.6667, 0.1667, 0.3819], ["N", 0.8333, 0.5, 0.3819], ["N", 0.0, 0.8333, 0.3819], ["N", 1.0, 0.3333, 0.3819], ["H", 0.3333, 1.0, 0.359], ["H", 0.1667, 0.1667, 0.359], ["H", 0.3333, 0.5, 0.359], ["H", 0.5, 0.8333, 0.359], ["H", 0.6667, 0.6667, 0.359], ["H", 0.6667, 0.1667, 0.359], ["H", 0.8333, 0.5, 0.359], ["H", 0.0, 0.8333, 0.359], ["H", 1.0, 0.3333, 0.359], ["Ga", 0.9999, 0.5004, 0.9988], ["Ga", 0.1651, 0.8357, 0.0016], ["Ga", 0.0032, 0.0003, 0.9986], ["Ga", 0.1644, 0.3376, 0.9989], ["Ga", 0.3369, 0.6704, 0.0017], ["Ga", 0.3338, 0.1695, 0.0006], ["Ga", 0.4983, 0.4966, 0.999], ["Ga", 0.6675, 0.8362, 0.0025], ["Ga", 0.498, 0.0008, 0.0047], ["Ga", 0.667, 0.3336, 0.9988], ["Ga", 0.834, 0.6688, 0.9997], ["Ga", 0.8349, 0.1681, 0.9989], ["N", 0.1678, 0.6667, 0.0136], ["N", 0.3309, 0.0027, 0.0156], ["N", 0.1676, 0.1725, 0.0136], ["N", 0.3348, 0.5024, 0.0138], ["N", 0.4997, 0.8329, 0.0171], ["N", 0.501, 0.3343, 0.0146], ["N", 0.6644, 0.6654, 0.0132], ["N", 0.8371, 0.0025, 0.0137], ["N", 0.6684, 0.168, 0.0142], ["N", 0.8342, 0.5003, 0.0136], ["N", 0.9979, 0.8338, 0.0156], ["N", 0.9995, 0.3365, 0.0144], ["Ga", 0.1663, 0.6661, 0.058], ["Ga", 0.3323, 0.0006, 0.059], ["Ga", 0.1666, 0.1676, 0.0576], ["Ga", 0.3335, 0.4997, 0.0579], ["Ga", 0.4998, 0.8326, 0.0598], ["Ga", 0.5003, 0.3334, 0.0581], ["Ga", 0.6663, 0.6658, 0.0578], ["Ga", 0.835, 0.0013, 0.0578], ["Ga", 0.6683, 0.1682, 0.0581], ["Ga", 0.8336, 0.4999, 0.0576], ["Ga", 0.9991, 0.8336, 0.0584], ["Ga", 0.0002, 0.3341, 0.0579], ["N", 0.0, 0.5, 0.0726], ["N", 0.1667, 0.8333, 0.0726], ["N", 0.0, 0.0, 0.0726], ["N", 0.1667, 0.3333, 0.0726], ["N", 0.3333, 0.6667, 0.0726], ["N", 0.3333, 0.1667, 0.0726], ["N", 0.5, 0.5, 0.0726], ["N", 0.6667, 0.8333, 0.0726], ["N", 0.5, 0.0, 0.0726], ["N", 0.6667, 0.3333, 0.0726], ["N", 0.8333, 0.6667, 0.0726], ["N", 0.8333, 0.1667, 0.0726], ["Ga", 0.0, 0.5, 0.1165], ["Ga", 0.1667, 0.8333, 0.1165], ["Ga", 0.0, 0.0, 0.1165], ["Ga", 0.1667, 0.3333, 0.1165], ["Ga", 0.3333, 0.6667, 0.1165], ["Ga", 0.3333, 0.1667, 0.1165], ["Ga", 0.5, 0.5, 0.1165], ["Ga", 0.6667, 0.8333, 0.1165], ["Ga", 0.5, 0.0, 0.1165], ["Ga", 0.6667, 0.3333, 0.1165], ["Ga", 0.8333, 0.6667, 0.1165], ["Ga", 0.8333, 0.1667, 0.1165], ["N", 0.1667, 0.6667, 0.1308], ["N", 0.3333, 1.0, 0.1308], ["N", 0.1667, 0.1667, 0.1308], ["N", 0.3333, 0.5, 0.1308], ["N", 0.5, 0.8333, 0.1308], ["N", 0.5, 0.3333, 0.1308], ["N", 0.6667, 0.6667, 0.1308], ["N", 0.8333, 1.0, 0.1308], ["N", 0.6667, 0.1667, 0.1308], ["N", 0.8333, 0.5, 0.1308], ["N", 0.0, 0.8333, 0.1308], ["N", 1.0, 0.3333, 0.1308], ["Ga", 0.1667, 0.6667, 0.1747], ["Ga", 0.3333, 1.0, 0.1747], ["Ga", 0.1667, 0.1667, 0.1747], ["Ga", 0.3333, 0.5, 0.1747], ["Ga", 0.5, 0.8333, 0.1747], ["Ga", 0.5, 0.3333, 0.1747], ["Ga", 0.6667, 0.6667, 0.1747], ["Ga", 0.8333, 1.0, 0.1747], ["Ga", 0.6667, 0.1667, 0.1747], ["Ga", 0.8333, 0.5, 0.1747], ["Ga", 0.0, 0.8333, 0.1747], ["Ga", 1.0, 0.3333, 0.1747], ["N", 0.0, 0.5, 0.1891], ["N", 0.1667, 0.8333, 0.1891], ["N", 0.0, 0.0, 0.1891], ["N", 0.1667, 0.3333, 0.1891], ["N", 0.3333, 0.6667, 0.1891], ["N", 0.3333, 0.1667, 0.1891], ["N", 0.5, 0.5, 0.1891], ["N", 0.6667, 0.8333, 0.1891], ["N", 0.5, 0.0, 0.1891], ["N", 0.6667, 0.3333, 0.1891], ["N", 0.8333, 0.6667, 0.1891], ["N", 0.8333, 0.1667, 0.1891], ["Ga", 0.0, 0.5, 0.233], ["Ga", 0.1667, 0.8333, 0.233], ["Ga", 0.0, 0.0, 0.233], ["Ga", 0.1667, 0.3333, 0.233], ["Ga", 0.3333, 0.6667, 0.233], ["Ga", 0.3333, 0.1667, 0.233], ["Ga", 0.5, 0.5, 0.233], ["Ga", 0.6667, 0.8333, 0.233], ["Ga", 0.5, 0.0, 0.233], ["Ga", 0.6667, 0.3333, 0.233], ["Ga", 0.8333, 0.6667, 0.233], ["Ga", 0.8333, 0.1667, 0.233], ["N", 0.1667, 0.6667, 0.2473], ["N", 0.3333, 1.0, 0.2473], ["N", 0.1667, 0.1667, 0.2473], ["N", 0.3333, 0.5, 0.2473], ["N", 0.5, 0.8333, 0.2473], ["N", 0.5, 0.3333, 0.2473], ["N", 0.6667, 0.6667, 0.2473], ["N", 0.8333, 1.0, 0.2473], ["N", 0.6667, 0.1667, 0.2473], ["N", 0.8333, 0.5, 0.2473], ["N", 0.0, 0.8333, 0.2473], ["N", 1.0, 0.3333, 0.2473], ["H", 0.3333, 1.0, 0.2702], ["H", 0.1667, 0.1667, 0.2702], ["H", 0.3333, 0.5, 0.2702], ["H", 0.5, 0.8333, 0.2702], ["H", 0.6667, 0.6667, 0.2702], ["H", 0.6667, 0.1667, 0.2702], ["H", 0.8333, 0.5, 0.2702], ["H", 0.0, 0.8333, 0.2702], ["H", 1.0, 0.3333, 0.2702], ["O", 0.3076, 0.6408, 0.6696], ["Hf", 0.6463, 0.0903, 0.8025], ["Hf", 0.1826, 0.0151, 0.9332], ["O", 0.4643, 0.4607, 0.9576], ["O", 0.3748, 0.3769, 0.9031], ["O", 0.6487, 0.815, 0.6696], ["Hf", 0.7014, 0.7618, 0.8039], ["O", 0.1836, 0.3541, 0.6744], ["O", 0.5048, 0.3731, 0.8428], ["P", 0.8447, 0.0459, 0.8775], ["O", 0.7816, 0.4447, 0.8517], ["O", 0.7011, 0.3181, 0.6728], ["O", 0.0036, 0.8251, 0.7127], ["O", 0.9054, 0.6168, 0.894], ["Hf", 0.2069, 0.7915, 0.8693], ["O", 0.1634, 0.3813, 0.9587], ["O", 0.1382, 0.8378, 0.9069], ["O", 0.3821, 0.6971, 0.9566], ["P", 0.7662, 0.2465, 0.6911], ["O", 0.9033, 0.8891, 0.7953], ["Hf", 0.3572, 0.344, 0.6994], ["O", 0.7015, 0.5807, 0.8032], ["Hf", 0.9731, 0.3367, 0.93], ["O", 0.4528, 0.918, 0.8131], ["O", 0.6447, 0.3289, 0.9585], ["O", 0.2672, 0.9603, 0.8474], ["O", 0.1788, 0.1759, 0.7873], ["O", 0.5276, 0.8956, 0.9179], ["Hf", 0.1549, 0.2618, 0.8767], ["P", 0.3749, 0.9104, 0.7841], ["O", 0.6096, 0.7112, 0.8474], ["O", 0.2967, 0.4944, 0.7939], ["O", 0.0105, 0.0176, 0.6681], ["O", 0.161, 0.4244, 0.9036], ["O", 0.9943, 0.4596, 0.6634], ["O", 0.8606, 0.2008, 0.9589], ["O", 0.9259, 0.1886, 0.774], ["O", 0.713, 0.0426, 0.8643], ["O", 0.4891, 0.5053, 0.6707], ["O", 0.7397, 0.2921, 0.7844], ["Hf", 0.3606, 0.6251, 0.7576], ["Hf", 0.5106, 0.5223, 0.8707], ["O", 0.47, 0.955, 0.9648], ["Hf", 0.3212, 0.3345, 0.8132], ["O", 0.0751, 0.6466, 0.7056], ["Hf", 0.3353, 0.5018, 0.9312], ["Hf", 0.4839, 0.6807, 0.6898], ["O", 0.5743, 0.1806, 0.832], ["O", 0.8448, 0.6701, 0.959], ["O", 0.8321, 0.3701, 0.9028], ["P", 0.5096, 0.855, 0.9502], ["O", 0.0041, 0.5143, 0.955], ["Hf", 0.97, 0.0839, 0.8051], ["Hf", 0.1521, 0.4936, 0.8242], ["O", 0.1903, 0.1747, 0.7246], ["Hf", 0.5011, 0.3125, 0.9319], ["O", 0.1124, 0.609, 0.8506], ["Hf", 0.1442, 0.0205, 0.6955], ["Hf", 0.9941, 0.6777, 0.9367], ["O", 0.5097, 0.0061, 0.7637], ["Hf", 0.9405, 0.358, 0.76], ["O", 0.8918, 0.6537, 0.6698], ["Hf", 0.3193, 0.1558, 0.7565], ["O", 0.6483, 0.4484, 0.8966], ["O", 0.9476, 0.0513, 0.8533], ["O", 0.8147, 0.1669, 0.6708], ["O", 0.1469, 0.8448, 0.6695], ["O", 0.6403, 0.8576, 0.9622], ["O", 0.4428, 0.7863, 0.7222], ["O", 0.1518, 0.8299, 0.961], ["Hf", 0.4644, 0.9773, 0.7127], ["O", 0.3255, 0.4638, 0.8514], ["O", 0.6569, 0.1451, 0.7138], ["O", 0.2522, 0.1937, 0.8473], ["O", 0.4248, 0.1508, 0.9016], ["O", 0.4937, 0.6463, 0.9027], ["O", 0.2912, 0.9847, 0.7842], ["O", 0.3161, 0.1762, 0.6709], ["O", 0.4659, 0.9697, 0.6701], ["P", 0.0206, 0.731, 0.69], ["O", 0.3103, 0.0128, 0.7233], ["O", 0.0376, 0.0019, 0.959], ["O", 0.7428, 0.9837, 0.8085], ["O", 0.3415, 0.1641, 0.9586], ["O", 0.4577, 0.3039, 0.7298], ["O", 0.0817, 0.2926, 0.8324], ["O", 0.5517, 0.7148, 0.7745], ["O", 0.7842, 0.9141, 0.8963], ["O", 0.4561, 0.2966, 0.7896], ["Hf", 0.6573, 0.3895, 0.8117], ["O", 0.3841, 0.7982, 0.8698], ["O", 0.1359, 0.4741, 0.7401], ["P", 0.794, 0.4669, 0.8855], ["Hf", 0.406, 0.149, 0.8577], ["O", 0.0219, 0.4801, 0.7944], ["O", 0.1446, 0.1183, 0.9032], ["O", 0.9384, 0.1861, 0.8948], ["Hf", 0.5696, 0.8323, 0.8789], ["Hf", 0.1224, 0.4875, 0.6939], ["O", 0.3903, 0.5249, 0.7225], ["O", 0.8893, 0.3439, 0.7128], ["O", 0.2925, 0.7588, 0.7737]]}, "definitions": "The barrier for holes is the channel's valence edge less the insulator's, and that for electrons is the insulator's conduction edge less the channel's. By our own rule, the glass's valence edge passes over one filled level for every 20 anions, which in oxides usually puts it 0.2 to 0.7 eV under the highest, and with nitrogen can put it further. Its conduction edge passes over up to as many empty levels that are spread over fewer than ten atoms.", "run_times": ["r²SCAN and HSE06 on the channel's crystal (4 atoms): 11 s on 16 vCPUs (Intel Xeon).", "melt, quench and vibrations of the glass with PET-MAD, 6 runs (93 atoms): 1,009 to 1,897 s each on 4 vCPUs (AMD EPYC, Intel Xeon).", "r²SCAN relaxation of the glass in the DFT code, 6 runs (93 atoms): 113 to 845 s each on 16 vCPUs (AMD EPYC).", "levels of the glass in the DFT code, once with HSE06 and twice with dielectric-dependent PBE0, 6 runs (93 atoms): 370 to 1,429 s each on 16 vCPUs (AMD EPYC, Intel Xeon).", "melt and quench of the insulator on the channel with PET-MAD, 10 runs (270 atoms): 694 to 1,457 s each on 16 vCPUs (AMD EPYC, Intel Xeon).", "r²SCAN relaxation of the stack in the DFT code, 10 runs (360 atoms): 513 to 949 s each on 16 vCPUs (Intel Xeon)."]}